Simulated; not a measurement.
{"formula": "Sc2Zr4In3C3", "space_group": "C2/c", "property": "relaxed structure and formation energy", "method": {"name": "r²SCAN", "program": "dft", "known_error": "On alloys and other crystals with few anions or none in our tests, it missed measured formation enthalpies by 0.05 eV per atom and volumes by 1.5% on average. Its competing phases and elements may have used any of our builds. Put on one zero, their energies agreed within 0.13 meV per atom in nine of ten, but about one magnetic run in fifty ended in another state."}, "notes": ["A learned potential took the relaxation's first steps, and DFT finished it. No distortion of lower symmetry was looked for, except any that an order of spins or orbitals brings, so the crystal may be unstable against one.", "The hull is built from a list of measured and predicted phases of these elements, in the same method. Most of those were relaxed by a learned potential and then loosely by DFT, which in a few left the potential's cell as it was.", "In our tests the cohesive energies of 22 transition metals missed by 0.4 eV per atom on average, and a compound carries its elements' errors in proportion.", "The states at the Fermi level are averaged over about 0.1 eV.", "A label such as Zr1 counts that element's sites, in the structure's order.", "Our list of phases has no other structure of this formula, so none was compared."], "values": {"formation_energy_eV_per_atom": -0.776, "energy_above_hull_meV_per_atom": 48, "cohesive_energy_eV_per_atom": 5.85, "band_gap_eV": 0.0, "states_at_fermi_level_per_eV_per_atom": 0.46, "unenhanced_sommerfeld_coefficient_mJ_per_K2_per_mol_of_atoms": 1.08, "density_g_per_cm3": 6.27, "volume_Å3_per_atom": 18.42, "magnetic_order": "none", "dimensions_of_bonding": 3, "is_polar": false, "nearest_neighbours_Å": {"Zr–C": 2.28, "Sc–C": 2.32, "Zr–In": 3.18}, "neighbours": {"Sc": "3 C (2 at 2.32 and 1 at 2.33 Å), 1 Sc at 3.14 Å, 8 Zr at 3.14 to 3.38 Å and 3 In (2 at 3.21 and 1 at 3.22 Å)", "Zr1 and Zr2": "3 C at 2.28 to 2.29 Å, 4 Sc at 3.14 to 3.38 Å, 5 Zr at 3.15 to 3.38 Å and 3 In at 3.18 to 3.19 Å", "In1 and In2": "4 Zr at 3.18 to 3.19 Å, 2 Sc at 3.21 to 3.22 Å and 6 In at 3.31 to 3.44 Å [anticuboctahedron]", "C1 and C2": "4 Zr at 2.28 to 2.29 Å and 2 Sc at 2.32 to 2.33 Å [CZr₄Sc₂ octahedron, angles 85 to 95°]"}, "lowest_mixture_of_other_formulas": [{"formula": "Zr3InC2", "space_group": "P6_3/mmc", "share_of_atoms": 0.667, "formation_energy_eV_per_atom": -0.916, "structure_is_from": "Alexandria"}, {"formula": "Sc3InC", "space_group": "Pm-3m", "share_of_atoms": 0.139, "formation_energy_eV_per_atom": -0.812, "structure_is_from": "the Materials Project"}, {"formula": "ScIn", "space_group": "P4/mmm", "share_of_atoms": 0.111, "formation_energy_eV_per_atom": -0.556, "structure_is_from": "the Materials Project"}, {"formula": "ScIn2", "space_group": "Cmmm", "share_of_atoms": 0.083, "formation_energy_eV_per_atom": -0.467, "structure_is_from": "the Materials Project"}], "energy_above_that_mixture_meV_per_atom": 48}, "structure": {"cell": {"a": 10.058, "b": 5.814, "c": 15.492, "beta": 102.55}, "sites": [["Sc", "8f", 0.0536, 0.0816, 0.9173], ["Zr", "8f", 0.1104, 0.4127, 0.0815], ["Zr", "8f", 0.2246, 0.4186, 0.4185], ["In", "4e", 0, 0.5751, 0.25], ["In", "8f", 0.1709, 0.0871, 0.251], ["C", "4c", 0.25, 0.25, 0], ["C", "8f", 0.0854, 0.2559, 0.5]], "relaxed_in": "r²SCAN", "before_relaxation": {"source": "a calculated one from the Open Quantum Materials Database", "space_group": "C2/c", "cell": {"a": 10.078, "b": 5.823, "c": 15.582, "beta": 102.49}, "sites": [["Sc", "8f", 0.054, 0.0816, 0.918], ["Zr", "8f", 0.1104, 0.413, 0.0813], ["Zr", "8f", 0.2246, 0.4185, 0.4187], ["In", "4e", 0, 0.5777, 0.25], ["In", "8f", 0.1696, 0.086, 0.251], ["C", "4c", 0.25, 0.25, 0], ["C", "8f", 0.085, 0.255, 0.5]]}}, "notes_on_the_results": {"notes": ["Through its 3 C, Sc shares edges with 1 Sc and 2 Zr, and corners with 1 Sc (Sc–C–Sc 180°) and 8 Zr. Through its 3 C, each Zr shares edges with 1 Sc and 2 Zr, and corners with 4 Sc and 5 Zr (Zr–C–Zr 93 to 180°). That count leaves out In.", "The formation energy is relative to hcp Sc (ferromagnetic in r²SCAN, unlike the real metal; the moments lower that metal by about 40 meV per Sc atom), ω-Zr (lower in r²SCAN than its usual form), tetragonal In and graphite.", "No lower state came from starting with parallel spins."]}, "run_times": {"relaxation_and_ground_state": ["The learned potential PET-MAD, first guess at the structure, which DFT may not use (24 atoms): 18 s on 4 vCPUs (AMD EPYC).", "r²SCAN single point, 5 runs (24 atoms): from 7 s (72 k-points, light settings) to 18 s (72 k-points, spin-polarised, light settings) on 16 vCPUs, summing to 70 s.", "r²SCAN relaxation, 2 runs (24 atoms): 14 s (98 k-points, 5 steps) and 27 s (200 k-points, 4 steps) on 16 vCPUs (AMD EPYC).", "r²SCAN single point with band energies (24 atoms, 96 k-points, bands at 169 k-points): 45 s on 16 vCPUs (AMD EPYC).", "Together these used 43 vCPU-minutes."]}}